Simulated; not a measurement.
{"material": "amorphous SiO₂/largely crystalline HfO₂ with an oxide layer of 75% W and 25% Lu", "family": "dipole layers between amorphous silica and largely crystalline hafnia", "design": {"dopant": "Lu", "codopant": "W", "share": 75}, "added_cations_1e14_per_cm2": {"Lu": 1.81, "W": 5.44}, "method": "Learned potentials made this structure. NEP89 quenched the two films, and PET-MAD relaxed them, and then, with every mass set to 25 u, melted the middle of the stack at 5000 K, held it at 3200 K for 4.5 ps, cooled it to 1400 K in 9 ps and then to 100 K, and relaxed it. r²SCAN at 500 eV (PAW, Γ point, dipole correction) then relaxed it for up to 12 steps, towards 0.12 eV/Å. Atoms tagged 0 stayed where the potentials put them, and those tagged 2 moved as one body. The undoped stacks' and crystalline oxides' values were calculated beforehand in the DFT code, with the same PAW files. A threshold shift is the vacuum step of a blank, which is the same stack with a layer of HfO₂, less this stack's.", "check_against_measurements": "This method missed its check: for six elements, differences between mean shifts were 0.32 V off, where 0.25 was allowed and predicting no change gives 0.44. That supports a large change's direction, and not its size. The other quantities are unchecked. No measured shift was compared for Lu. No measured shift was compared for W.", "limits": "There is no silicon channel, gate metal or fixed charge, and the layer was put at the interface by hand. The potentials have no explicit long-range electrostatics. PET-MAD's energies favour large dipoles more than r²SCAN's do, so it probably exaggerates differences between layers. The slab's free faces can set its gap. The melt's height is fixed by an assumed volume for each oxide, which the added thickness mostly repeats.", "note": "This is one small glass. Its step scatters from glass to glass by 0.6 to 1.2 V, depending on the layer, so only the mean of many is a prediction. A state's shares are as the DFT code divides it among the atoms, and another division would give other shares.", "zero_of_the_shifts": "The blank only adds HfO₂ to HfO₂, which should shift nothing, yet its vacuum step lies 0.26 ± 0.05 V from that of the stack with no layer, for an unknown cause. So the zero of these shifts is unsure by about that much, and those from the blank were mostly more negative than the measured ones. This layer's mean shift is negative from the blank and positive from the stack with no layer, so the calculation doesn't show which way it moves a threshold.", "threshold_shift_of_all_cells_V": {"mean": -0.038, "standard_error": 0.074, "cells": 126, "mean_from_the_stack_with_no_layer": 0.243}, "r2SCAN": {"vacuum_step_hafnia_less_silica_eV": -1.922, "slab_gap_eV": 3.243, "highest_filled_state_shares": {"Si": 0.03, "O": 0.93, "Hf": 0.0, "Lu": 0.04, "W": 0.0}, "lowest_empty_state_shares": {"Si": 0.0, "O": 0.38, "Hf": 0.11, "Lu": 0.0, "W": 0.51}, "threshold_shift_V": 0.655, "largest_force_left_eV_per_angstrom": 0.369, "dopants": {"Lu": {"effective_coordination_number": 4.94, "oxygen_bond_angstrom": 2.181, "share_of_its_oxygens_on_Si": 0.27, "share_of_its_oxygens_on_Hf": 0.45}, "W": {"effective_coordination_number": 4.32, "oxygen_bond_angstrom": 1.815, "share_of_its_oxygens_on_Si": 0.07, "share_of_its_oxygens_on_Hf": 0.7}}, "Si_O_Si_bridges": 45, "oxygens_on_one_Si": 6, "O_O_bonds": 0}, "structure_from_the_learned_potentials": {"cell_angstrom": [10.5, 10.5, 30.0], "elements": "Si O Si O O O O O O Si O O Si O O O Si O O O Si O O O Si O O O O O Si O Si Si Si Si Si Si O O O O O Si Si O O O Si O O Si O Si Si O O Si O Si O O O O Si O O O O O Si O O O O Hf O O O O Hf O O Hf O Hf Hf O O O O O Hf O Hf O Hf O Hf Hf Hf O Hf O Hf O Hf O Hf O O Hf O O Hf O Hf O O O O O O Hf Hf Hf Hf O O O O Hf O O O O O O O O O Hf O O O O O O O O Lu W O O W O O O W O W O O W O Lu O O W O O O O", "tags": "11010110011110111000000011111010111100011100100100101001100110111001000112222112122212121111211211121212221122211211221112111221122222221111221211111111111111111111111111111", "positions_angstrom": [[2.339, 5.93, 10.932], [10.406, 5.897, 18.867], [9.562, 9.841, 6.354], [1.226, 6.741, 10.073], [8.583, 8.67, 5.746], [3.482, 2.825, 11.227], [5.642, 9.204, 19.134], [3.155, 3.699, 7.909], [9.185, 4.072, 5.649], [4.998, 3.336, 11.141], [3.302, 0.907, 9.4], [5.584, 0.518, 13.915], [7.84, 7.47, 9.444], [2.905, 9.26, 7.641], [3.409, 8.986, 10.255], [5.567, 3.254, 9.628], [2.718, 9.907, 9.114], [1.441, 1.63, 7.344], [7.373, 2.01, 5.828], [2.531, 6.176, 7.359], [7.741, 3.559, 6.28], [5.068, 5.57, 7.638], [2.299, 7.861, 5.418], [6.284, 1.317, 8.1], [0.519, 10.386, 10.831], [1.412, 2.759, 9.646], [9.454, 7.359, 9.302], [5.155, 4.882, 11.573], [7.911, 1.182, 12.712], [8.574, 0.166, 7.37], [8.226, 7.404, 12.278], [7.752, 3.458, 7.935], [3.926, 8.221, 11.575], [6.888, 2.565, 8.998], [6.557, 1.736, 13.388], [8.787, 1.932, 11.536], [7.122, 0.737, 6.843], [2.515, 6.272, 5.741], [0.587, 4.054, 7.364], [1.698, 0.826, 11.501], [7.847, 2.273, 10.244], [3.419, 5.536, 9.769], [2.121, 0.061, 5.44], [1.067, 1.28, 5.775], [6.111, 6.11, 11.208], [4.037, 5.784, 5.264], [10.129, 0.573, 5.441], [1.109, 10.038, 9.353], [3.575, 5.255, 8.193], [0.416, 9.106, 6.865], [7.215, 6.136, 12.393], [7.108, 8.424, 6.444], [1.655, 4.799, 11.795], [5.492, 5.781, 6.078], [1.964, 9.177, 6.315], [7.837, 8.27, 10.92], [6.485, 9.553, 15.745], [1.657, 3.068, 8.081], [7.347, 8.009, 8.004], [2.482, 1.84, 10.478], [6.967, 6.125, 9.8], [6.373, 9.893, 6.285], [5.314, 7.512, 11.202], [5.773, 2.435, 12.185], [10.424, 7.473, 10.606], [0.985, 2.749, 5.066], [1.237, 5.369, 5.193], [9.692, 0.741, 10.904], [6.233, 7.219, 5.812], [6.572, 4.59, 5.752], [0.334, 4.105, 5.763], [8.194, 8.167, 13.655], [3.403, 6.307, 16.397], [2.336, 8.198, 23.113], [0.573, 3.265, 24.928], [4.085, 7.085, 23.4], [5.83, 5.678, 22.914], [4.34, 1.225, 17.42], [8.569, 4.308, 20.403], [7.589, 0.458, 24.865], [5.835, 0.024, 20.924], [4.081, 3.269, 24.927], [0.579, 0.456, 24.871], [4.078, 1.834, 23.402], [1.039, 7.926, 17.256], [0.585, 7.082, 23.407], [0.791, 7.817, 19.321], [7.576, 3.268, 24.924], [3.728, 9.624, 15.818], [7.141, 2.146, 17.357], [0.902, 6.995, 21.223], [0.625, 3.657, 17.591], [9.327, 4.418, 24.501], [2.446, 1.373, 19.13], [5.63, 5.429, 20.764], [2.323, 0.422, 22.916], [2.194, 0.241, 20.796], [0.604, 1.4, 21.359], [7.523, 2.66, 19.285], [2.327, 4.417, 24.502], [2.735, 0.215, 17.388], [5.828, 2.949, 23.106], [9.362, 0.484, 20.7], [4.077, 5.709, 24.868], [0.575, 1.831, 23.399], [4.091, 8.517, 24.928], [7.517, 3.792, 16.091], [3.863, 4.242, 20.746], [5.83, 4.419, 24.496], [7.584, 8.518, 24.926], [5.835, 8.202, 23.105], [4.036, 8.058, 19.681], [0.47, 9.664, 20.242], [9.328, 5.678, 22.921], [2.199, 5.429, 20.869], [5.645, 4.636, 16.555], [9.338, 9.67, 24.497], [9.338, 8.199, 23.113], [2.604, 9.266, 18.886], [7.575, 1.59, 21.206], [3.986, 9.497, 21.101], [0.589, 8.514, 24.934], [5.933, 3.913, 19.479], [7.467, 7.576, 15.462], [4.15, 2.569, 19.458], [7.58, 1.834, 23.395], [5.838, 9.667, 24.497], [7.918, 5.667, 15.485], [5.826, 1.353, 19.425], [5.832, 0.425, 22.914], [7.576, 5.71, 24.874], [7.584, 7.085, 23.401], [4.081, 0.458, 24.87], [2.326, 2.946, 23.116], [9.333, 0.424, 22.91], [2.321, 5.673, 22.918], [9.272, 7.87, 19.559], [5.515, 7.644, 14.596], [4.009, 1.56, 21.243], [4.103, 6.77, 21.285], [0.579, 5.706, 24.878], [2.336, 9.667, 24.502], [7.255, 7.696, 17.68], [9.327, 2.952, 23.108], [8.554, 4.078, 17.928], [1.184, 9.145, 14.688], [6.789, 2.772, 14.581], [0.212, 8.884, 11.371], [3.35, 3.927, 18.048], [9.489, 2.051, 19.39], [0.104, 4.751, 13.056], [0.36, 7.925, 15.569], [9.344, 2.744, 15.6], [1.257, 3.69, 14.719], [7.612, 8.349, 19.324], [9.21, 8.504, 15.984], [2.524, 6.629, 19.239], [6.887, 7.011, 20.536], [9.949, 4.244, 19.255], [1.32, 1.172, 16.324], [4.979, 9.371, 14.568], [2.925, 7.032, 11.976], [0.928, 3.982, 20.368], [4.304, 5.332, 17.471], [7.56, 9.471, 21.061], [6.324, 0.257, 17.489], [0.305, 6.398, 14.639], [4.117, 9.156, 12.899], [0.541, 2.8, 16.051], [9.69, 6.653, 11.881], [9.528, 3.197, 12.176], [5.051, 6.361, 18.84], [8.088, 10.142, 18.771]]}, "structure_after_r2SCAN": {"cell_angstrom": [10.5, 10.5, 30.0], "elements": "Si O Si O O O O O O Si O O Si O O O Si O O O Si O O O Si O O O O O Si O Si Si Si Si Si Si O O O O O Si Si O O O Si O O Si O Si Si O O Si O Si O O O O Si O O O O O Si O O O O Hf O O O O Hf O O Hf O Hf Hf O O O O O Hf O Hf O Hf O Hf Hf Hf O Hf O Hf O Hf O Hf O O Hf O O Hf O Hf O O O O O O Hf Hf Hf Hf O O O O Hf O O O O O O O O O Hf O O O O O O O O Lu W O O W O O O W O W O O W O Lu O O W O O O O", "tags": "11010110011110111000000011111010111100011100100100101001100110111001000112222112122212121111211211121212221122211211221112111221122222221111221211111111111111111111111111111", "positions_angstrom": [[2.353, 5.983, 10.923], [10.726, 6.098, 18.284], [9.562, 9.841, 6.354], [1.322, 6.901, 10.065], [8.583, 8.67, 5.746], [3.435, 2.922, 11.202], [5.968, 9.247, 18.872], [3.155, 3.699, 7.909], [9.185, 4.072, 5.649], [4.999, 3.266, 11.107], [3.318, 0.936, 9.411], [5.785, 0.437, 14.03], [7.899, 7.444, 9.397], [2.905, 9.26, 7.641], [3.488, 9.002, 10.216], [5.532, 3.234, 9.583], [2.754, 9.929, 9.107], [1.441, 1.63, 7.344], [7.373, 2.01, 5.828], [2.531, 6.176, 7.359], [7.741, 3.559, 6.28], [5.068, 5.57, 7.638], [2.299, 7.861, 5.418], [6.284, 1.317, 8.1], [0.542, 10.442, 10.814], [1.389, 2.76, 9.64], [9.515, 7.391, 9.261], [5.332, 4.767, 11.592], [7.962, 1.167, 12.624], [8.574, 0.166, 7.37], [8.253, 7.475, 12.198], [7.752, 3.458, 7.935], [4.069, 8.162, 11.452], [6.875, 2.572, 8.982], [6.578, 1.661, 13.273], [8.817, 1.99, 11.484], [7.122, 0.737, 6.843], [2.515, 6.272, 5.741], [0.587, 4.054, 7.364], [1.725, 0.85, 11.51], [7.83, 2.339, 10.242], [3.424, 5.514, 9.778], [2.121, 0.061, 5.44], [1.067, 1.28, 5.775], [6.216, 6.018, 11.124], [4.037, 5.784, 5.264], [10.129, 0.573, 5.441], [1.15, 10.051, 9.358], [3.575, 5.255, 8.193], [0.416, 9.106, 6.865], [7.255, 6.207, 12.355], [7.108, 8.424, 6.444], [1.548, 4.911, 11.751], [5.492, 5.781, 6.078], [1.964, 9.177, 6.315], [7.838, 8.297, 10.836], [6.699, 9.302, 15.676], [1.657, 3.068, 8.081], [7.347, 8.009, 8.004], [2.478, 1.874, 10.475], [7.151, 6.027, 9.767], [6.373, 9.893, 6.285], [5.357, 7.368, 10.932], [5.646, 2.162, 12.068], [10.471, 7.552, 10.566], [0.985, 2.749, 5.066], [1.237, 5.369, 5.193], [9.754, 0.854, 10.819], [6.233, 7.219, 5.812], [6.572, 4.59, 5.752], [0.334, 4.105, 5.763], [8.232, 8.259, 13.566], [3.686, 6.404, 16.189], [2.63, 8.301, 22.833], [0.867, 3.367, 24.648], [4.379, 7.187, 23.12], [6.124, 5.78, 22.634], [4.553, 0.955, 17.095], [8.966, 4.497, 19.978], [7.883, 0.56, 24.585], [6.181, 0.131, 20.64], [4.375, 3.371, 24.646], [0.873, 0.558, 24.591], [4.373, 1.936, 23.121], [1.492, 8.627, 16.967], [0.879, 7.184, 23.126], [1.084, 7.964, 19.049], [7.871, 3.37, 24.644], [3.85, 9.359, 15.596], [7.337, 2.266, 17.041], [1.19, 7.114, 20.921], [0.912, 3.643, 17.242], [9.621, 4.52, 24.221], [2.744, 1.439, 18.826], [5.927, 5.514, 20.491], [2.617, 0.524, 22.636], [2.508, 0.353, 20.518], [0.916, 1.529, 21.073], [7.847, 2.781, 18.949], [2.621, 4.519, 24.221], [2.883, 0.04, 17.132], [6.123, 3.052, 22.826], [9.682, 0.618, 20.429], [4.371, 5.811, 24.587], [0.869, 1.934, 23.119], [4.385, 8.619, 24.648], [7.821, 3.807, 15.704], [4.134, 4.328, 20.357], [6.124, 4.521, 24.215], [7.878, 8.62, 24.646], [6.129, 8.304, 22.824], [4.363, 8.169, 19.494], [0.715, 9.798, 19.968], [9.622, 5.78, 22.64], [2.516, 5.557, 20.576], [6.213, 5.11, 16.207], [9.632, 9.772, 24.217], [9.632, 8.302, 22.833], [2.88, 9.367, 18.872], [7.856, 1.729, 20.912], [4.373, 9.59, 20.912], [0.884, 8.616, 24.653], [6.28, 4.026, 19.217], [7.703, 7.329, 15.302], [4.431, 2.616, 19.136], [7.874, 1.936, 23.115], [6.132, 9.769, 24.216], [8.557, 5.531, 14.895], [6.127, 1.44, 19.106], [6.126, 0.527, 22.634], [7.87, 5.812, 24.593], [7.879, 7.187, 23.12], [4.376, 0.56, 24.59], [2.62, 3.048, 22.836], [9.627, 0.526, 22.63], [2.615, 5.776, 22.638], [9.57, 7.899, 19.386], [5.72, 7.44, 14.486], [4.295, 1.67, 20.951], [4.367, 6.828, 21.031], [0.873, 5.809, 24.598], [2.63, 9.769, 24.222], [7.583, 7.48, 17.494], [9.621, 3.054, 22.828], [8.869, 4.152, 17.523], [1.048, 9.271, 14.178], [6.829, 2.846, 14.327], [0.162, 8.963, 11.354], [3.886, 3.916, 17.562], [9.747, 2.097, 19.055], [0.018, 4.874, 13.069], [0.672, 8.091, 15.356], [9.562, 2.591, 15.334], [1.433, 3.64, 14.421], [7.925, 8.38, 19.026], [9.452, 8.255, 15.838], [2.794, 6.768, 18.965], [7.141, 7.12, 20.336], [10.288, 4.455, 18.778], [1.59, 1.111, 16.018], [5.22, 9.179, 14.465], [3.048, 7.03, 11.964], [1.251, 4.18, 19.896], [4.718, 5.454, 17.155], [7.908, 9.621, 20.738], [6.581, 0.316, 17.169], [0.826, 6.483, 14.629], [4.463, 9.082, 12.745], [0.774, 2.712, 15.74], [9.721, 6.727, 11.836], [9.501, 3.267, 12.166], [5.299, 6.441, 18.615], [8.375, 10.072, 18.346]]}, "run_times": ["melt and quench of 2 cells with the learned potential PET-MAD, 64 runs (173 atoms): 2,756 to 6,761 s each on 4 vCPUs (AMD EPYC, Intel Xeon).", "r²SCAN relaxation, 127 runs (173 atoms): 136 to 1,190 s each on 16 vCPUs (AMD EPYC, Intel Xeon).", "HSE06 single point, 4 runs (173 atoms): 491 to 932 s each on 16 vCPUs (AMD EPYC, Intel Xeon)."]}